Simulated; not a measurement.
{"formula": "Ti4Co5Ga", "space_group": "P4/mmm", "property": "optical response and colour of a metal", "method": {"name": "r²SCAN", "program": "dft", "known_error": "In our tests on 21 metals, its reflectance near 633 nm missed the measured one by 4 percentage points in the median, but by 19 to 28 in copper, TiN and AuAl₂, and in an earlier test by 38 in VN."}, "notes": ["The spectrum is that of independent particles, without local fields or spin–orbit coupling. The free electrons' damping isn't calculated, but taken as 0.1 eV. The transitions between bands are smeared by 0.1 eV, and their lifetimes, which would smooth peaks and dips, are left out.", "A reflectance is a flat surface's at normal incidence, and the colour is that of its mirror reflection in daylight. They and ε are means over polarisations. The film is free-standing and has that mean ε, and the sunlight is AM1.5G. The sphere is far smaller than the wavelength, and a value for a range is a mean over photon energy.", "These are the figures of the magnetic order that is given, and can change much with that order. The plasma energy and colour can be far off if the moments are false.", "The lowest plasmon is taken as the first energy at which ε₁ rises through zero with an ε₂ under 2, or under 5 if that zero is sharp. The strongest peak of energy loss can lie far higher. Over 8 eV ε₁ often grazes zero, so the plasmon can be many eV wide, and another zero could have counted. Its energy hasn't been tested against measurement.", "The remaining notes are on the crystal's structure and ground state.", "r²SCAN puts the magnetic metals Cr, Fe and Co too low in energy beside many of their compounds, so one that has been made can seem unstable, most of all where that element is among its competing phases.", "r²SCAN can give a metal moments that are too large, or that the real one lacks, and can choose the wrong order."], "values": {"unscreened_plasma_energy_of_free_electrons_eV": 3.7, "least_unscreened_plasma_energy_over_polarisations_eV": 2.87, "polarisation_of_plasmon_and_onset": "across c", "lowest_plasmon_eV": 16.12, "interband_onset_eV": null, "reflectance_percent": {"450 nm": 54, "550 nm": 51, "633 nm": 49, "650 nm": 50}, "permittivity_at_633_nm": {"ε1": 14, "ε2": 21}, "interband_ε2": {"0.5 eV": 47, "0.75 eV": 24, "1 eV": 12, "1.25 eV": 12, "1.5 eV": 16, "2 eV": 21, "3 eV": 26, "5 eV": 10}, "colour_CIELAB": {"L*": 76, "a*": 0, "b*": -3, "C*": 3}, "sunlight_absorbed_by_an_opaque_piece_percent": 48, "daylight_through_a_10_nm_film_percent": 19, "width_of_hyperbolic_range_eV": 0.0, "absorption_of_a_small_sphere_in_water_um2_per_um3": {"400 to 700 nm": 8.0, "700 to 1350 nm": 5.1}, "mean_interband_ε2_from_800_to_2500_nm": 19}, "structure": {"cell": {"a": 2.974, "c": 14.688}, "sites": [["Ti", "2g", 0, 0, 0.1025], ["Ti", "2g", 0, 0, 0.3076], ["Co", "1c", 0.5, 0.5, 0], ["Co", "2h", 0.5, 0.5, 0.2039], ["Co", "2h", 0.5, 0.5, 0.4027], ["Ga", "1b", 0, 0, 0.5]], "relaxed_in": "r²SCAN", "starting_structure": "a calculated one from the Alexandria database"}, "ground_state": {"method": "r²SCAN", "program": "dft", "energy_above_hull_meV_per_atom": 57, "magnetic_order": "ferromagnetic"}, "notes_on_the_results": {"notes": ["The free electrons' plasma energy is 3.70 eV (4.0 across c and 2.9 along c). The plasmon is given for light polarised across c, where the crystal conducts best. That polarisation's ε₁ first rises through zero at 0.99 eV, but with an ε₂ of 10 that is too damped to count as a plasmon. The lowest zero that is sharp, or has little loss, is the plasmon at 16.12 eV.", "Up to 8 eV, the mean ε₂ of the transitions between bands has a local peak of 27 at 3.0 eV. For light polarised across c, the ε₂ of the transitions between bands is already over 1 at 0.3 eV, the lowest energy that is looked at, so no onset is given. A clear window, in which it stays under 1 just above the plasmon, is looked for only where the plasmon lies under 5 eV.", "Between 0.5 and 5 eV, a small sphere of it in water absorbs with its most prominent peak at 0.97 eV, where its cross-section for each volume is 7.8 μm² per μm³ and ε is −1.1 + 11i for the polarisation that absorbs most. By 5 eV that cross-section has risen further, to 51. The sphere's plasmon needs ε₁ near −3.5 and a small ε₂.", "From 0.99 eV to 1.05 eV, ε₁ is negative for one polarisation and positive for another. But to count as hyperbolic it has to be larger in size than ε₂ in both, and no such range is 0.05 eV wide. Within that stretch it comes nearest at 1.01 eV, where ε is 1.5 + 10i across c and −2.0 + 20i along c."]}, "run_times": {"this_property": ["r²SCAN single point with independent-particle optics (10 atoms, 676 k-points, 338-point k-mesh for the optics, 165 bands, k·p interpolation between the k-points, spin-polarised): 3.5 min on 4 vCPUs (AMD EPYC)."]}}